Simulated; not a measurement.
{"step": "NH3* → NH2* + H*", "covered_by": "Cl*, 4 in the cell, or 4.0 a nm²", "face": "Rh(111)", "about": "Part of a network of reactions for the thermal atomic layer deposition of Rh on itself. The slab was cut from the crystal at rev-vdW-DF2's lattice (a = 3.811 Å), and is 6.6 Å thick, with its lowest 50% of atoms held. In rev-vdW-DF2's tests of this slab with Cl, CO and an adatom, a finer k-mesh than the energies' moved an energy of adsorption by up to 0.01 eV (0.6%), a wider cell (where the site was the same) by 0.04 eV (2.1%), and more held layers by 0.06 eV (3.0%), where the percentages are of those energies' mean size. The clean slab has no moment in rev-vdW-DF2, but r²SCAN+rVV10 has a magnetic state that is 3 meV an atom lower, which isn't used.", "method": "Plane-wave PAW DFT in our DFT code. rev-vdW-DF2 made the structures and vibrations, from starts that learned potentials proposed, and r²SCAN+rVV10, optB88-vdW and RPBE are single points on those structures. optB88-vdW is close kin to rev-vdW-DF2, so their agreement shows little. RPBE has no dispersion, so it binds large fragments too weakly, to the slab and to each other. A star marks what is adsorbed. Energies are electronic, with no zero-point energy unless they say so. PET-MAD ran with D3 dispersion. The slab is Rh64, with its lowest 32 atoms held, in a cell of 1.01 nm² by 22.5 Å, with a dipole correction. Its k-mesh is 2×2 shifted for structures and 3×3 shifted for energies, which are extrapolated from a Gaussian smearing of 0.2 eV. Each energy had a search for lower electronic states. rev-vdW-DF2's also tested for a magnet, and the other methods have spin only where it found one. In a bond or a structure the slab's atoms are marked (s) and the layer's (l), and z is from the slab's highest atom under the layer alone. Atoms count as bonded within 1.22 times the sum of their covalent radii plus 0.1 Å, and hollows of different stacking aren't told apart. Wavenumbers are with the slab held still, so by the reduced mass the stretch of a bond to one of its atoms is too low, by up to about half where that atom is much the lighter. The layer is held still too, so the stretch of a heavy atom's bond to one of its light atoms can be several times too low. The layer's copies are spectators, and whatever the equation names is added to them. Every structure has that same count, which stay whole on the slab but are arranged anew, and its energy is taken against the layer alone, as its own search arranged it, which needn't be the lowest way. What is added can squeeze the spectators into the rest of a small cell, which can cost more than on a wide face at this coverage. Only a metal atom that is added, bare or in a complex, may bond to spectators, and not if one of its ligands is their like. Any other bond to one counts as another species, and so as another step. Whether such a layer would form, or last at a process's temperature, isn't tested here. Each reactant and product is at its lowest found, in a cell of its own with the whole layer.", "the_layer_alone_in_rev-vdW-DF2": {"copies_by_their_bonds": {"Cl to 3 Rh": 4}}, "search": "The learned potential PET-MAD began 18 scans and 40 guesses with the bonds half made, tried tops in 112 further arrangements of the spectators, and refined the lowest. DFT tried 3 of its lowest paths, and a lower one may exist. Moves between sites, of the spectators too, are taken to be faster than the step.", "known_errors": ["Against 15 barriers of small molecules on Ru, Rh, Ir and NiAl, derived from measurements (three are those of functionals that match molecular beams, one of them RPBE), the mean absolute error was 0.41 eV (46% of the mean size) in rev-vdW-DF2, 0.50 (55%) in r²SCAN+rVV10, 0.35 (39%) in optB88-vdW and 0.16 (18%) in RPBE. On average rev-vdW-DF2 put the 7 from the gas 0.56 eV (77%) too low, the 5 splittings on the surface 0.29 eV (31%) too low and the 3 recombinations 0.28 eV (22%) too high. In rev-vdW-DF2, 29 differences between them of over 0.2 eV (0.87 on average) were 58% off, and 86% had the right sign. So rev-vdW-DF2 missed our pass mark (0.2 eV and 25%, with differences under 50% off and 85% right in sign). RPBE met it. Trends between faces are barely tested. No measured case had a halogen, a precursor or a large ligand, or was on Mo or a silicide.", "That check is of clean faces. Among spectators only two values were checked, water's binding among O on Ru and CO's barrier to burning among O on Rh (with 0.44 of a layer, against the measured 0.5), and the mean absolute error was 0.18 eV (20% of the mean size) in rev-vdW-DF2, 0.33 (37%) in r²SCAN+rVV10, 0.18 (21%) in optB88-vdW and 0.27 (30%) in RPBE. These are too few for a pass.", "A lower arrangement may exist. A fragment that is no step's reactant has seldom had such a start.", "Of 161 random states and tops on covered faces, a search twice as long from another seed found one lower by over 0.1 eV for 29 (18%), by 1.12 eV at most, and only a higher one for 25. It found one for 1 of the 2 that had none.", "In 14 random cases with no spin in the narrower cells, VASP's r²SCAN+rVV10 gave the saddles' heights over their two ends within 0.008 eV of this program's on average (1.0% of their mean size), and 0.04 eV at worst."], "outcome": "The top is a saddle that was converged on DFT's forces, with a negative curvature along its mode. DFT relaxations from its two sides gave the structures before and after it. Those could stop at 0.05 eV/Å, so either may be a shelf and no true minimum.", "top_above_the_reactants_eV": {"covered": {"rev-vdW-DF2": 1.48, "r²SCAN+rVV10": 1.56, "optB88-vdW": 1.54, "RPBE": 1.6, "range": "0.12 eV, 8% of their mean size (0.08 eV without RPBE)"}, "clean": {"rev-vdW-DF2": 1.37, "r²SCAN+rVV10": 1.38, "optB88-vdW": 1.42, "RPBE": 1.52}}, "top_above_the_free_molecule_eV": {"covered": {"rev-vdW-DF2": 0.32, "r²SCAN+rVV10": 0.2, "optB88-vdW": 0.36, "RPBE": 1.09, "range": "0.89 eV, 181% of their mean size (0.16 eV without RPBE)", "signs": "agree"}, "clean": {"rev-vdW-DF2": 0.23, "r²SCAN+rVV10": 0.12, "optB88-vdW": 0.29, "RPBE": 0.93}}, "top_above_the_products_eV": {"covered": {"rev-vdW-DF2": 1.03, "r²SCAN+rVV10": 1.11, "optB88-vdW": 1.01, "RPBE": 1.0, "range": "0.11 eV, 11% of their mean size (0.10 eV without RPBE)"}, "clean": {"rev-vdW-DF2": 1.23, "r²SCAN+rVV10": 1.33, "optB88-vdW": 1.24, "RPBE": 1.22}}, "reaction_energy_eV": {"covered": {"rev-vdW-DF2": 0.45, "r²SCAN+rVV10": 0.45, "optB88-vdW": 0.53, "RPBE": 0.6, "range": "0.15 eV, 30% of their mean size (0.08 eV without RPBE)", "signs": "agree"}, "clean": {"rev-vdW-DF2": 0.13, "r²SCAN+rVV10": 0.05, "optB88-vdW": 0.19, "RPBE": 0.29}}, "rise_of_the_top_from_the_clean_face_eV": {"rev-vdW-DF2": 0.09, "r²SCAN+rVV10": 0.08, "optB88-vdW": 0.07, "RPBE": 0.16, "range": "0.09 eV, of values near zero (0.02 eV without RPBE)", "signs": "agree"}, "rates": {"about": "By transition-state theory, at kT/h over the highest in free energy of the top and the two sides, with no tunnelling, diffusion or count of equivalent paths. Where two fragments meet, a constant is per site, and is to be multiplied by both coverages. The adsorbate's atoms vibrate harmonically on a rigid slab, with imaginary modes and those under 50 cm⁻¹ raised to that, which understates the entropy of what is loosely bound. They leave out the layer's own vibrations and the entropy of its arrangements.", "°C": [200, 300, 400], "forward": {"rev-vdW-DF2_zero_point_change_to_the_top_eV": -0.18, "rev-vdW-DF2_prefactor_over_the_top_at_300_°C_per_s": "3.2e+12", "log10_rate_constant_per_s": {"rev-vdW-DF2": [-1.4, 1.1, 2.8], "r²SCAN+rVV10": [-2.2, 0.4, 2.2], "optB88-vdW": [-2.0, 0.5, 2.4], "RPBE": [-2.6, 0.0, 1.9], "range": [1.2, 1.1, 0.9], "range_without_RPBE": [0.8, 0.7, 0.6]}}, "backward": {"rev-vdW-DF2_zero_point_change_to_the_top_eV": -0.03, "rev-vdW-DF2_prefactor_over_the_top_at_300_°C_per_s": "1.8e+13", "log10_rate_constant_per_s": {"rev-vdW-DF2": [2.5, 4.5, 5.8], "r²SCAN+rVV10": [1.6, 3.7, 5.2], "optB88-vdW": [2.7, 4.6, 5.9], "RPBE": [2.8, 4.7, 6.0], "range": [1.2, 1.0, 0.8], "range_without_RPBE": [1.1, 0.9, 0.7]}}, "from_the_gas": {"about": "Of an ideal gas that is trapped at every collision, and then either leaves or takes this step, on 15 sites a nm². It assumes a free way to where the path begins, which may be a ready hole in the layer, so the real chance may be orders of magnitude lower.", "collisions_per_site_and_s_at_10_Pa": [20000.0, 18000.0, 16000.0], "log10_chance_per_collision_if_the_way_in_is_free": {"rev-vdW-DF2": [-6.2, -5.6, -5.2], "r²SCAN+rVV10": [-4.9, -4.6, -4.3], "optB88-vdW": [-6.6, -6.0, -5.5], "RPBE": [-14.4, -12.4, -11.0], "range": [9.5, 7.8, 6.7], "range_without_RPBE": [1.7, 1.4, 1.2]}}}, "in_rev-vdW-DF2": {"apart": {"NH3*": "N to 1 Rh", "H*": "H to 3 Rh", "NH2*": "N to 2 Rh"}, "along_the_path": {"before": {"eV_against_the_top_on_the_structures_mesh": -1.35, "parting_N1–H3_Å": 1.02, "bonded": "N to 1 Rh"}, "top": {"eV_against_the_top_on_the_structures_mesh": 0.0, "parting_N1–H3_Å": 1.44, "bonded": "N to 2 Rh; H to 1 Rh"}, "after": {"eV_against_the_top_on_the_structures_mesh": -1.08, "parting_N1–H3_Å": 2.94, "bonded": "N to 2 Rh; H to 3 Rh"}}, "at_the_top": {"bonds_to_the_slab_Å": {"N1–Rh(s)": [2.15, 2.16], "H3–Rh(s)": [1.65]}, "own_bonds_Å": {"N1–H2": 1.03, "N1–H4": 1.03}, "bader_charge_e": -0.0, "bader_charges_e": {"N1": -0.94, "H2": 0.39, "H3": 0.15, "H4": 0.4}, "work_function_eV": {"the_layer_alone": 5.21, "with_it": 4.8}, "wavenumbers_cm-1": "1130i 216 239 312 442 646 916 986 1475 1783 3300 3397", "to_the_nearest_spectators_Å": ["H4–Cl(l) 2.60", "H2–Cl(l) 2.74", "H3–Cl(l) 4.04"], "structure_Å": "N1 0.00 0.00 1.76; H2 0.70 0.49 2.34; H3 0.61 -1.31 1.76; H4 -0.81 -0.26 2.34; Rh(s) 0.63 -1.23 0.11; Rh(s) -0.66 1.11 0.03; Cl(l) -3.37 -0.42 1.93; Cl(l) 3.39 0.37 1.87; Cl(l) -2.05 -4.35 1.86"}}, "run_times": ["a search for a fragment's layers with the learned potential PET-MAD (80 atoms): 1,320 s on 16 vCPUs (AMD EPYC).", "anneals by molecular dynamics, and relaxations with a learned potential, and not DFT (68 atoms): 90 s on one shared H100.", "relaxations with a learned potential, and not DFT (68 atoms): 1 s on one shared H100.", "rev-vdW-DF2 relaxation of a slab in our DFT code, 4 runs (68 atoms): 31 to 46 s each on 16 vCPUs (AMD EPYC).", "rev-vdW-DF2 single point on a slab in our DFT code, with a search for lower electronic states, 3 runs (68 to 72 atoms): 21 to 1,268 s each on 16 vCPUs (AMD EPYC, Intel Xeon).", "a search for a fragment's poses with the learned potential PET-MAD (68 atoms): 59 s on 16 vCPUs (AMD EPYC).", "a search for a step's saddles with the learned potential PET-MAD, 2 runs (68 to 72 atoms): 921 to 1,335 s each on 16 vCPUs (AMD EPYC, Intel Xeon).", "a search for a fragment's poses among spectators with the learned potential PET-MAD (72 atoms): 297 s on 16 vCPUs (Intel Xeon).", "rev-vdW-DF2 search for a saddle and its ends in our DFT code, with the learned potential PET-MAD choosing the steps (72 atoms): 1,436 s on 16 vCPUs (Intel Xeon).", "r²SCAN+rVV10 single point on a slab in our DFT code, with a search for lower electronic states, 2 runs (68 to 72 atoms): 103 to 423 s each on 16 vCPUs (AMD EPYC, Intel Xeon).", "optB88-vdW single point on a slab in our DFT code, with a search for lower electronic states, 2 runs (68 to 72 atoms): 36 to 275 s each on 16 vCPUs (AMD EPYC, Intel Xeon).", "RPBE single point on a slab in our DFT code, with a search for lower electronic states, 2 runs (68 to 72 atoms): 30 to 45 s each on 16 vCPUs (AMD EPYC).", "rev-vdW-DF2 force constants of an adsorbate by finite differences in our DFT code (72 atoms): 419 s on 16 vCPUs (Intel Xeon)."]}